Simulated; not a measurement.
{"formula": "NaAlO2", "space_group": "P4_12_12", "property": "Pockels effect", "method": {"name": "r²SCAN perturbation theory for χ⁽²⁾, the Raman tensors, the Born charges and the vibrations at Γ, in a clamped cell at 0 K and at low optical frequency", "program": "The DFT code, with our own scripts for combining those by Veithen, Gonze and Ghosez's formula", "known_error": "In our tests on ten bulk crystals with gaps over 1.5 eV in r²SCAN, a main entry was typically 16% from the measured one and 0.6 to 1.3 times it, but three or four times off against films of AlN and GaN, and other entries were rougher."}, "notes": ["r is in Voigt's notation, with x, y and z along a, b and c. Symmetry gives the entries that aren't listed, and all change sign in the inverted crystal.", "Each largest value is over all polarisations of the light and directions of the field. The field's sense, which isn't given, is the one that makes r positive, and its parts' signs follow that.", "A field E changes the refractive index n by −n³rE/2.", "The remaining notes are on the crystal's structure and ground state.", "The gap in r²SCAN is typically 20 to 30% too narrow, by our tests."], "structure": {"cell": {"a": 5.308, "c": 7.055}, "sites": [["Na", "4a", 0.2069, 0.2069, 0], ["Al", "4a", 0.8092, 0.8092, 0], ["O", "8b", 0.1336, 0.7702, 0.9523]], "relaxed_in": "r²SCAN", "starting_structure": "a calculated one from the Materials Cloud three-dimensional crystals database, as copied in the data set Massive Atomic Diversity"}, "values": {"largest_r_pm_per_V": 0.14, "largest_n3r_pm_per_V": 0.56, "largest_n3r_over_the_permittivity_along_the_field_pm_per_V": 0.08, "of_the_largest_r": {"light_polarised": "at θ = 47° from z, at any φ", "field": "at θ = 90° from z and at the light's φ plus 90°", "electrons_part_pm_per_V": 0.0, "ions_part_pm_per_V": 0.14, "clamped_permittivity_along_the_field": 6.77, "vibrations_that_give_most": [{"frequency_cm-1": 153, "part_pm_per_V": 0.16, "kinetic_energy": "70% on Na and 23% on O"}, {"frequency_cm-1": 499, "part_pm_per_V": -0.06, "kinetic_energy": "51% on Al and 49% on O"}, {"frequency_cm-1": 821, "part_pm_per_V": 0.05, "kinetic_energy": "75% on O and 25% on Al"}]}, "r_pm_per_V": {"r41": -0.14}, "electrons_parts_pm_per_V": {"r41": 0.0}, "ions_parts_pm_per_V": {"r41": -0.14}, "refractive_indices_for_light_polarised": {"across c": 1.579, "along c": 1.565}}, "measured": ["Measured on NaAlO2 (Pna21): refractive index 1.566 (at 589 nm)."], "ground_state": {"method": "r²SCAN", "program": "dft", "energy_above_hull_meV_per_atom": 0, "magnetic_order": "none"}, "notes_on_the_results": {"notes": ["The electrons' response keeps r²SCAN's own gap, which is about 4.4 eV on its k-mesh, though a mesh can miss the band edges. The cell is clamped, as above its acoustic resonances, so the part that a piezoelectric strain adds is left out.", "The product n³r is largest for about the same light and field as r.", "The ratio of n³r to the clamped permittivity along the field is largest for about the same light and field as r."]}, "run_times": {"this_property": ["r²SCAN DFPT Raman tensors and χ⁽²⁾ with their ground state (16 atoms, 3×3×3 k-mesh, 100-point k-mesh for the density and further k-points of its own for the field's response): 35 s on 16 vCPUs (Intel Xeon).", "r²SCAN DFPT Γ-point phonons, permittivity and Born charges with their ground state (16 atoms, 54 k-points, further k-points of its own for the field's response): 18 s on 16 vCPUs (AMD EPYC).", "Together these used 14 vCPU-minutes."]}}